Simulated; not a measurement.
{"title": "The residual resistivity of TiN (rock salt) with Si on sites of Ti, 12.0 for each 100 of all its sites, which is 24% of its Ti sites", "composition, at.%": {"Ti": 38.0, "N": 50.0, "Si": 12.0}, "the perfect crystal": "TiN (rock salt), Fm-3m (225)", "series": ["The residual resistivity of TiN (rock salt) with Si on sites of Ti", "The residual resistivity of TiN (rock salt) with defects, about 12 for each 100 of all the crystal's sites", "The residual resistivity of nitrides with Si on sites of the other element, about 12 for each 100 of all the crystal's sites"], "method": "The Kubo–Greenwood formula, summed by our own script on the levels and velocities of plane-wave PAW DFT in VASP 6.6.1, in r²SCAN, PBEsol and LDA, all on structures that PBEsol relaxed at 520 eV on 2×2×2 k-points. Each method has one self-consistent run on each cell, on 8 other inequivalent k-points, at 400 eV, with a Gaussian smearing of 0.1 eV and the PBE PAW datasets N, Si and Ti_pv. The runs have no spin, and no moments were tried. A periodic cell conducts perfectly by itself, so each one's conductivity, as a mean over directions, was summed with an added scattering rate η of 0.1 to 0.5 eV (a Lorentzian's half width), and fitted to 1/(ρ + aη) + cη. The result is the cells' mean ρ, and the extrapolation is our own. The atoms are at rest, so it leaves out phonons, as well as grain boundaries, surfaces, spin–orbit coupling and localisation beyond the cell.", "structures found by": "Three supercells of different shapes each had 104 Ti and 104 N sites. In each, 25 random Ti atoms were replaced by Si. Each cell was shaken and relaxed on the learned potential PET-MAD, and PBEsol then relaxed its atoms and its cell. The disorder is frozen in, and wasn't annealed. We didn't calculate whether the crystal would hold so much, or would hold it in this form, so a real film may instead have other defects, clusters or a second phase.", "our tests": "We compared about 680 of our results with about 3 defects for each 100 sites, in PBEsol, with the dilute limit by another method and program, which they needn't match exactly. In hosts with ample carriers, about 530 defects with no spin gave a median of 0.99 times that limit, with four fifths between 0.78 and 1.22 times, and all between 0.3 and 2.5. Another 70 weak scatterers, whose limit is under 5 µΩ·cm, gave 0.8 to 2.3 times, and 34 that were run with spin 0.2 to 1.9. In semimetals and other hosts with few carriers, 46 gave 0.1 to 3.3 times. That leaves out the cases that we call unresolved and ten whose guests lay in another place, and no larger amount was compared. The functionals share these errors, so their spread is no bound on them.", "lab check": "This method narrowly passed its lab check on crystals. r²SCAN (or PBEsol, for three with moments) was off by a factor of 1.32 on average, where our limit for passing is 1.35, against the measured residual resistivities of 21 crystals with 2 to 26% of vacancies or solutes. It gave 0.6 to 1.3 times the measured value, but 3.5 times for one nitride whose perfect crystal is unstable. It put in the right order all ten pairs that differ only in amount, and whose measured values differ by over 20%. None had interstitials or exchanged atoms, and none was of NiAl, TiN, Ru, Mo, Rh or Ir.", "results": {"r²SCAN": {"the residual resistivity, in µΩ·cm": 117, "the same from each cell alone, µΩ·cm": [125, 123, 103], "the same from η of 0.2 to 0.6 eV, µΩ·cm": 119, "the same for the perfect crystal, which should give zero, µΩ·cm": 0.2, "states at the Fermi level, per eV and atom": 0.35, "the perfect crystal's states there": 0.41}, "PBEsol": {"the residual resistivity, in µΩ·cm": 113, "the same from each cell alone, µΩ·cm": [120, 117, 101], "the same from η of 0.2 to 0.6 eV, µΩ·cm": 114, "the same for the perfect crystal, which should give zero, µΩ·cm": 0.2, "states at the Fermi level, per eV and atom": 0.37, "the perfect crystal's states there": 0.42}, "LDA": {"the residual resistivity, in µΩ·cm": 113, "the same from each cell alone, µΩ·cm": [120, 118, 101], "the same from η of 0.2 to 0.6 eV, µΩ·cm": 115, "the same for the perfect crystal, which should give zero, µΩ·cm": 0.2, "states at the Fermi level, per eV and atom": 0.37, "the perfect crystal's states there": 0.42}}, "the methods' range, as % of their mean": 3, "the resistivity over the number of defects for each 100 of all the sites, µΩ·cm": {"r²SCAN": 9.7, "PBEsol": 9.4, "LDA": 9.4}, "each element's rough share of the states at the Fermi level within the atoms' spheres, in r²SCAN, %": {"Ti": 88, "N": 9, "Si": 3}, "the relaxed cells, in PBEsol": {"density, g/cm³": 5.26, "the perfect crystal's density, g/cm³": 5.51, "swelling over the perfect crystal with as many sites, % by volume (unsure by 0.5 points or more)": -3.3, "the largest principal strain of any cell against the perfect crystal, at equal volumes, % (unsure by up to 2 points)": 0.4, "rms move of the atoms from their sites, Å": 0.15, "shortest and typical distance from an atom of the first element to the nearest of the second, Å": {"Si–Si": [2.79, 2.86], "Si–Ti": [2.8, 2.92], "Si–N": [1.8, 1.88], "Ti–Ti": [2.71, 2.85], "Ti–N": [1.98, 2.06], "N–N": [2.52, 2.67]}}, "the first cell": {"vectors, Å": [[6.269, -8.35, 6.237], [-10.39, -6.218, 0.001], [4.187, -6.267, -10.408]], "atoms, Å": [["N", -2.22, -16.83, -4.28], ["N", -2.07, -8.35, -8.32], ["N", 6.29, -14.42, -2.28], ["N", 8.18, -12.51, -2.27], ["N", 0.06, -16.69, -2.06], ["N", 1.98, -10.28, -6.2], ["N", 4.0, -8.39, -6.24], ["N", -4.09, -12.36, -6.24], ["N", -0.14, -14.62, -4.17], ["N", 2.35, -12.52, -3.95], ["N", 4.4, -10.61, -4.16], ["N", -3.97, -14.83, -4.19], ["N", 2.15, -14.43, -1.93], ["N", 4.16, -12.52, -1.97], ["N", 6.28, -10.64, -2.23], ["N", -2.05, -14.61, -2.28], ["N", -4.14, -8.04, -6.24], ["N", 4.09, -14.45, 0.09], ["N", 6.15, -12.55, -0.24], ["N", -2.01, -16.69, 0.01], ["N", -1.96, -10.39, -6.14], ["N", 0.16, -8.48, -6.25], ["N", 2.08, -6.43, -6.09], ["N", -5.99, -10.37, -6.19], ["N", -2.05, -12.73, -4.21], ["N", -0.13, -10.41, -4.32], ["N", 2.12, -8.21, -4.3], ["N", 4.08, -6.29, -4.18], ["N", -3.91, -10.4, -4.39], ["N", 0.25, -12.51, -2.0], ["N", 2.13, -10.61, -2.04], ["N", 4.19, -8.36, -2.08], ["N", -4.12, -12.49, -2.09], ["N", 0.24, -14.34, 0.05], ["N", 2.23, -12.58, -0.1], ["N", 4.21, -10.61, 0.02], ["N", -4.09, -14.59, 0.0], ["N", -3.98, -6.19, -4.31], ["N", 4.22, -12.61, 1.88], ["N", 6.31, -10.45, 2.29], ["N", -2.01, -14.6, 2.07], ["N", -2.06, -8.32, -4.21], ["N", -0.18, -6.25, -4.23], ["N", 2.12, -4.45, -4.22], ["N", -6.24, -8.31, -3.92], ["N", -2.04, -10.42, -2.42], ["N", 0.02, -8.31, -2.08], ["N", 2.1, -6.32, -2.32], ["N", -6.25, -10.23, -1.93], ["N", -1.81, -12.53, -0.04], ["N", 0.05, -10.67, -0.01], ["N", 2.09, -8.33, 0.0], ["N", 4.18, -6.06, 0.0], ["N", -4.37, -10.38, 0.01], ["N", 0.04, -12.5, 2.32], ["N", 2.1, -10.38, 2.28], ["N", 4.19, -8.35, 2.06], ["N", -4.13, -12.47, 2.08], ["N", -6.24, -6.39, -1.92], ["N", 1.98, -12.32, 4.22], ["N", 4.01, -10.4, 4.2], ["N", 6.28, -8.57, 4.18], ["N", -4.31, -8.31, -2.06], ["N", -2.08, -6.22, -2.34], ["N", 0.01, -3.97, -2.09], ["N", -8.27, -8.34, -1.96], ["N", -2.07, -8.3, 0.0], ["N", -0.01, -6.26, -0.02], ["N", 2.3, -4.06, 0.11], ["N", -6.33, -8.32, -0.09], ["N", -2.07, -10.41, 2.05], ["N", 0.01, -8.33, 2.06], ["N", 2.11, -6.08, 2.03], ["N", -6.35, -10.39, 2.24], ["N", -1.85, -12.47, 4.19], ["N", 0.15, -10.49, 4.2], ["N", 2.09, -8.45, 4.29], ["N", 4.14, -6.14, 4.31], ["N", -0.16, -16.68, -6.23], ["N", -6.27, -4.28, -0.16], ["N", 6.31, -16.47, -4.27], ["N", 8.2, -14.39, -4.18], ["N", -0.17, -18.74, -4.16], ["N", -4.34, -6.2, 0.0], ["N", -2.07, -4.14, 0.0], ["N", 0.22, -2.1, -0.17], ["N", -8.16, -6.41, 0.0], ["N", -4.16, -8.34, 2.07], ["N", -2.07, -6.22, 2.08], ["N", 0.23, -4.16, 2.05], ["N", -4.09, -14.72, -8.49], ["N", 2.11, -14.59, -6.23], ["N", 4.18, -12.52, -6.06], ["N", 6.37, -10.45, -6.34], ["N", -2.07, -14.78, -6.07], ["N", 2.11, -16.7, -4.16], ["N", 4.35, -14.44, -4.15], ["N", 6.15, -12.52, -4.1], ["N", -2.06, -12.47, -8.55], ["N", 0.04, -10.4, -8.14], ["N", 2.09, -8.34, -8.13], ["N", 4.19, -6.26, -8.34], ["N", -4.12, -10.39, -8.06], ["N", 0.04, -12.3, -6.23], ["Si", 6.29, -14.59, -4.18], ["Si", 8.41, -12.52, -4.18], ["Si", -2.08, -16.69, -6.23], ["Si", 4.22, -12.52, -4.21], ["Si", 6.29, -10.47, -4.09], ["Si", 6.31, -12.53, -2.13], ["Si", 0.06, -10.39, -6.25], ["Si", 2.09, -8.36, -6.23], ["Si", -2.06, -14.56, -4.19], ["Si", 2.19, -12.52, -2.06], ["Si", 2.13, -14.52, 0.0], ["Si", 4.23, -12.5, -0.04], ["Si", -4.16, -10.57, -6.23], ["Si", -2.04, -10.2, -4.27], ["Si", 2.27, -6.33, -4.21], ["Si", 0.0, -12.5, -0.21], ["Si", -2.07, -6.13, -4.21], ["Si", 0.04, -12.32, 4.2], ["Si", 2.11, -10.36, 4.21], ["Si", -6.21, -8.31, -2.03], ["Si", 0.24, -2.1, -2.06], ["Si", -6.22, -10.42, -0.11], ["Si", 2.15, -4.16, 2.04], ["Si", -8.24, -8.32, 0.01], ["Si", -6.24, -6.19, -0.03], ["Ti", 6.22, -12.57, -6.37], ["Ti", 2.05, -18.77, -4.12], ["Ti", 4.14, -16.65, -4.08], ["Ti", 0.03, -12.52, -8.3], ["Ti", 2.13, -10.41, -8.35], ["Ti", 4.18, -8.32, -8.32], ["Ti", 0.06, -14.55, -6.25], ["Ti", 2.11, -12.53, -6.24], ["Ti", 4.2, -10.44, -6.3], ["Ti", 0.12, -16.67, -4.14], ["Ti", 2.07, -14.63, -4.15], ["Ti", 0.07, -18.76, -2.07], ["Ti", 2.13, -16.65, -2.08], ["Ti", 4.22, -14.69, -2.08], ["Ti", -4.16, -12.51, -8.31], ["Ti", -2.04, -10.38, -8.33], ["Ti", -0.01, -8.29, -8.33], ["Ti", 2.15, -6.28, -8.3], ["Ti", -4.19, -14.52, -6.31], ["Ti", -2.02, -12.6, -6.31], ["Ti", 4.21, -6.31, -6.3], ["Ti", 0.07, -12.53, -4.18], ["Ti", 2.1, -10.4, -4.11], ["Ti", 4.23, -8.39, -4.15], ["Ti", -1.98, -16.65, -1.97], ["Ti", 0.04, -14.64, -2.12], ["Ti", 4.17, -10.35, -2.04], ["Ti", 0.04, -16.64, 0.02], ["Ti", 6.33, -10.43, 0.05], ["Ti", -2.03, -8.25, -6.33], ["Ti", 0.0, -6.31, -6.31], ["Ti", 2.15, -4.19, -6.28], ["Ti", -4.14, -12.57, -4.16], ["Ti", 0.03, -8.31, -4.12], ["Ti", -4.14, -14.53, -2.07], ["Ti", -2.1, -12.5, -2.13], ["Ti", 0.06, -10.37, -2.13], ["Ti", 2.11, -8.39, -2.08], ["Ti", 4.22, -6.35, -2.09], ["Ti", -2.03, -14.62, 0.01], ["Ti", 2.13, -10.34, 0.03], ["Ti", 4.2, -8.36, -0.01], ["Ti", -2.0, -16.7, 2.01], ["Ti", 0.06, -14.58, 2.15], ["Ti", 2.1, -12.45, 2.14], ["Ti", 4.2, -10.38, 2.1], ["Ti", -6.19, -10.4, -4.13], ["Ti", -4.18, -8.27, -4.14], ["Ti", 0.07, -4.18, -4.19], ["Ti", -4.1, -10.42, -2.1], ["Ti", -2.07, -8.33, -2.08], ["Ti", -0.01, -6.24, -2.12], ["Ti", 2.06, -4.26, -2.17], ["Ti", -4.08, -12.5, -0.01], ["Ti", -2.1, -10.41, -0.05], ["Ti", -0.01, -8.31, -0.02], ["Ti", 2.07, -6.32, -0.02], ["Ti", -4.11, -14.55, 2.08], ["Ti", -2.06, -12.49, 2.08], ["Ti", -0.01, -10.38, 2.07], ["Ti", 2.11, -8.31, 2.07], ["Ti", 4.2, -6.33, 2.09], ["Ti", -2.08, -14.49, 4.12], ["Ti", 4.23, -8.33, 4.11], ["Ti", -4.12, -6.21, -2.1], ["Ti", -2.07, -4.12, -2.05], ["Ti", -4.08, -8.3, 0.0], ["Ti", -2.09, -6.22, -0.01], ["Ti", -0.07, -4.2, 0.0], ["Ti", -4.1, -10.41, 2.1], ["Ti", -2.1, -8.32, 2.08], ["Ti", 0.01, -6.27, 2.08], ["Ti", -4.08, -12.54, 4.16], ["Ti", -2.14, -10.41, 4.17], ["Ti", -0.04, -8.3, 4.12], ["Ti", -4.11, -4.11, 0.08], ["Ti", -2.03, -2.07, 0.07], ["Ti", -6.2, -12.47, -10.37], ["Ti", -6.18, -8.24, 2.19]]}, "run_times": ["relaxations with the learned potential PET-MAD, and not DFT, 4 runs (208 atoms): 31 to 267 s each on 4 vCPUs (AMD EPYC).", "PBEsol relaxation, in VASP, 5 runs (208 atoms): 1,105 to 4,784 s each on 32 vCPUs (AMD EPYC, Intel Xeon).", "r²SCAN single point with optical matrix elements, in VASP, 6 runs (208 atoms): 2,061 to 2,907 s each on 32 vCPUs (AMD EPYC, Intel Xeon).", "PBEsol single point with optical matrix elements, in VASP, 6 runs (208 atoms): 1,100 to 2,740 s each on 32 vCPUs (AMD EPYC, Intel Xeon).", "LDA single point with optical matrix elements, in VASP, 6 runs (208 atoms): 1,536 to 3,462 s each on 32 vCPUs (AMD EPYC)."]}